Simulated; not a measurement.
{"formula": "ZnSiO3", "space_group": "C2/c", "property": "pair of antisites", "of": {"defect": "Si and Zn on each other's sites", "charge": 0}, "method": {"name": "r²SCAN supercell, relaxed in a fixed cell", "program": "dft", "known_error": "It wasn't checked against measurement; in seven tests a larger cell changed it by up to 0.34 eV, and may change it by more where the two atoms aren't neighbours or leave their sites."}, "notes": ["Two nearby atoms of unlike elements, from among Si and Zn, were exchanged in a supercell of 120 atoms that repeats every 10.6 Å, and all atoms were relaxed in the fixed cell.", "Only the neutral defect was calculated, though in a crystal with a gap a charged one may cost less.", "An element's sites are numbered in the order in which the structure lists them.", "The remaining notes are on the crystal's structure and ground state.", "The measured crystal that matches it was made under high pressure, and may be only metastable at normal pressure.", "The gap in r²SCAN is typically 20 to 30% too narrow, by our tests."], "values": {"energy_to_exchange_two_nearby_atoms_eV": 2.21}, "structure": {"cell": {"a": 9.8, "b": 9.204, "c": 5.294, "beta": 111.72}, "sites": [["Zn", "4e", 0, 0.109, 0.25], ["Zn", "4e", 0, 0.766, 0.25], ["Si", "8f", 0.1976, 0.4154, 0.2334], ["O", "8f", 0.1207, 0.2606, 0.1253], ["O", "8f", 0.1231, 0.0865, 0.644], ["O", "8f", 0.1448, 0.4735, 0.4737]], "relaxed_in": "r²SCAN", "starting_structure": "a measured one from the Crystallography Open Database"}, "ground_state": {"method": "r²SCAN", "program": "dft", "energy_above_hull_meV_per_atom": 28, "magnetic_order": "none"}, "notes_on_the_results": {"notes": ["The cheapest pair is Si–Zn2 (3.07 Å), whose exchange takes 2.21 eV.", "The mean distance to the atoms that were nearest to each site goes from 1.63 to 1.94 Å with Zn on Si's site (4 O) and from 1.97 to 1.64 Å with Si on Zn2's site (4 O). The distances that shorten by 0.4 Å or more, to under 3.6 Å, are 1 O–Zn from 3.25 to 1.99 Å, 1 O–Zn from 3.25 to 2.09 Å, 1 Zn–Zn from 3.78 to 3.07 Å, 1 Si–Zn from 3.78 to 3.18 Å, 1 Si–Zn from 4.24 to 3.28 Å, 1 O–Zn from 3.25 to 2.82 Å and 14 more, which may include new bonds. Besides, 1 Zn and 1 O move by 0.8 to 0.9 Å.", "The crystal's gap in r²SCAN is 4.21 eV, and the swap leaves 6.0 electrons in it, about 0.4 eV above the valence band.", "A learned potential (PET-OMat) gave DFT its first guesses, and found no other low minimum by pushing the atoms around this pair, leaving aside any in which it goes back. Also relaxed: Si–Zn2 (3.24 Å), 0.43 eV higher; Si–Zn1 (3.21 Å), 1.03 eV higher; Si–Zn1 (3.43 Å), 1.07 eV higher."]}, "run_times": {"this_property": ["The learned potential PET-OMat, relaxations of a supercell with an antisite pair (120 atoms, 4 defect positions): 3.7 min on 16 vCPUs (AMD EPYC).", "r²SCAN relaxation in a fixed cell, 5 runs (120 atoms, 6 k-points): from 42 s (6 steps) to 69 s (8 steps) on 16 vCPUs (AMD EPYC), summing to 4.7 min.", "r²SCAN single point, 9 runs (120 atoms): from 46 s to 61 s (both of those: 6 k-points, spin-polarised) on 16 vCPUs (AMD EPYC), summing to 7.6 min.", "r²SCAN single point, 2 runs (20 atoms): 13 s (36 k-points) and 22 s (72 k-points) on 4 vCPUs (AMD EPYC).", "Together these used 4.3 vCPU-hours.", "Its runs, timed or not, include those on the perfect crystal."]}}